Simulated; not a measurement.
{"formula": "PtTl2", "space_group": "I4/mcm", "property": "electric field gradients and quadrupole couplings", "method": {"name": "r²SCAN", "program": "dft", "known_error": "These runs use's own PAW data, which differ from the ground state's."}, "notes": ["The gradients are for atoms at rest. Vzz is the tensor's principal value of largest size.", "Spin–orbit coupling is left out, which can move the gradients at and beside Pt and Tl. In our tests it moved some heavy elements' by next to nothing, and Bi's in Bi₂Se₃ by over half.", "We haven't compared a gradient at Pt and Tl with measurement, so the known error doesn't cover it.", "The remaining notes are on the crystal's structure and ground state.", "A real form can lie above another if it is made at high pressure or temperature. DFT can also misrank two forms, as r²SCAN puts rutile above anatase, and hcp Co above bcc."], "caution": "Some of these results are doubtful; see the notes after them.", "values": {"sites": {"Pt": {"Vzz_1e21_V_per_m2": -14.7, "asymmetry": 0.0, "Vzz_axis": "along c (towards a neighbouring Pt)"}, "Tl": {"Vzz_1e21_V_per_m2": -28.8, "asymmetry": 0.33}}}, "structure": {"cell": {"a": 6.928, "c": 5.648}, "sites": [["Pt", "4a", 0, 0, 0.25], ["Tl", "8h", 0.1606, 0.6606, 0]], "relaxed_in": "r²SCAN", "starting_structure": "a measured one from the Crystallography Open Database"}, "ground_state": {"method": "r²SCAN", "program": "dft", "energy_above_hull_meV_per_atom": 25, "magnetic_order": "none"}, "notes_on_the_results": {"notes": ["By Löwdin's projections in the DFT code, Pt's d orbitals hold 9.09 electrons, and dxy + dx²−y² − (dxz + dyz)/2 − dz² is +0.08, with z along the axis of Vzz. These counts move charge from anions to cations, so they compare only between sites with like neighbours, and to about 0.03 electron. A positive imbalance makes Vzz more positive, but uneven p orbitals, which aren't counted, often outweigh it.", "The gradient at Pt is what is left of large parts that cancel.", "At Tl, a coarser mesh of k-points may change the gradient by up to a quarter, or by 0.04 × 10²¹ V/m² where it is small.", "The remaining notes are on the crystal's structure and ground state.", "Another structure of this formula, one built by analogy with a form of PtIn₂, in space group Fm-3m, lies 21 meV per atom below the crystal."]}, "run_times": {"this_property": ["r²SCAN single point with electric field gradients (6 atoms, 2,916 k-points): 58 s on 4 vCPUs (Intel Xeon).", "r²SCAN single point with electric field gradients on a coarser k-mesh as a check (6 atoms, 11×11×11 k-mesh): 30 s on 4 vCPUs (Intel Xeon).", "r²SCAN single point (6 atoms, 9×9×9 k-mesh): 21 s on 4 vCPUs (Intel Xeon).", "Together these used 7.3 vCPU-minutes."]}}